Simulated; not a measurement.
{"formula": "Cu4NiSe4", "space_group": "I-42m", "property": "electric field gradients and quadrupole couplings", "method": {"name": "r²SCAN", "program": "our DFT code", "known_error": "In our tests on 74 crystals, none a known magnet or with a U, 83 quadrupole couplings lay typically 10% from the measured ones, but small ones can be far off, and in four salts with nearly degenerate d orbitals Fe's Mössbauer splittings were mostly 1.6 to 3 times too large."}, "notes": ["The gradients are for atoms at rest. Vzz is the tensor's principal value of largest size. A coupling is the size of eQVzz/h, for the isotope's tabulated quadrupole moment Q (Stone, IAEA, INDC(NDS)-0833, 2021). A site's number counts its element's sites in the structure's order.", "The gradient at Ni is less sure than the known error says. In our repeats of gradients over 0.3 × 10²¹ V/m² that passed our other checks, our DFT code's and VASP's sizes differed by over a quarter at 17 of 48 sites of Ni and 12 of 44 of Ir, against 4% of all others.", "The remaining notes are on the crystal's structure and ground state.", "r²SCAN can give a metal moments that are too large, or that the real one lacks, and can choose the wrong order."], "caution": "Some of these results are doubtful; see the notes after them.", "structure": {"cell": {"a": 5.506, "c": 11.111}, "sites": [["Cu", "4c", 0, 0.5, 0], ["Cu", "4e", 0, 0, 0.2424], ["Ni", "2a", 0, 0, 0], ["Se", "8i", 0.2464, 0.2464, 0.3755]], "relaxed_in": "r²SCAN", "starting_structure": "a calculated one from the Alexandria database"}, "values": {"sites": {"Cu1": {"Vzz_1e21_V_per_m2": -1.56, "asymmetry": 0.21, "Vzz_axis": "at right angles to c", "isotope": "63Cu", "quadrupole_coupling_size_MHz": 8.32, "highest_NQR_line_MHz": 4.19}, "Cu2": {"Vzz_1e21_V_per_m2": 1.38, "asymmetry": 0.12, "Vzz_axis": "at 86° to its shortest bond (to Se)", "isotope": "63Cu", "quadrupole_coupling_size_MHz": 7.34, "highest_NQR_line_MHz": 3.68}, "Ni": {"Vzz_1e21_V_per_m2": 0.53, "asymmetry": 0.26, "isotope": "61Ni", "quadrupole_coupling_size_MHz": 2.06, "highest_NQR_line_MHz": 1.04}, "Se": {"Vzz_1e21_V_per_m2": 9.85, "asymmetry": 0.13}}}, "ground_state": {"method": "r²SCAN", "program": "our DFT code", "energy_above_hull_meV_per_atom": 48, "magnetic_order": "antiferromagnetic"}, "notes_on_the_results": {"notes": ["By Löwdin's projections, Cu1's d orbitals hold 9.70 electrons, and dxy + dx²−y² − (dxz + dyz)/2 − dz² is −0.04, with z along the axis of Vzz; Cu2's d orbitals hold 9.71 electrons, and dxy + dx²−y² − (dxz + dyz)/2 − dz² is −0.03, with z along the axis of Vzz. These counts move charge from anions to cations, so they compare only between sites with like neighbours, and to about 0.03 electron. A positive imbalance makes Vzz more positive, but uneven p orbitals, which aren't counted, often outweigh it.", "At Ni and Se, a coarser mesh of k-points may change the gradient by up to a quarter, or by 0.04 × 10²¹ V/m² where it is small.", "The gradients are those of the magnetic state, whose order, uneven filling of the orbitals or slight distortion can give a site a gradient or an asymmetry that the structure's symmetry forbids. Where it makes a site's atoms differ, the largest is given. Vzz runs from −1.56 to −1.48 at Cu1. An NQR line leaves out the hyperfine field of that order, which would split it.", "The remaining notes are on the crystal's structure and ground state.", "In its magnetic order, a distortion shifts atoms by up to 0.01 Å, which is averaged out in the structure that is given."]}, "run_times": {"this_property": ["Our DFT code, r²SCAN single point with electric field gradients, 2 runs (18 atoms, spin-polarised): 2.9 min (288 k-points) and 5.2 min (648 k-points) on 16 vCPUs (AMD EPYC).", "Our DFT code, r²SCAN single point (18 atoms, 300 k-points, spin-polarised): 2.9 min on 16 vCPUs (AMD EPYC).", "Together these used 2.9 vCPU-hours."]}}